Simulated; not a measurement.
{"formula": "SiC", "crystal": "3C-SiC", "space_group": "F-43m", "property": "how much a point defect lowers the lattice thermal conductivity", "of": {"defect": "H between the atoms", "charge": -1, "unpaired_electrons": 0, "masses_amu": {"H": 1.0}, "1e20_per_cm3_as_percent_of_the_atoms": 0.1}, "series": ["Defects between the atoms in 3C-SiC, at a charge of −1, as scatterers of heat", "H between the atoms in 3C-SiC, at each charge, as a scatterer of heat", "H between the atoms in different crystals, at a charge of −1, as a scatterer of heat"], "method": {"programs": "VASP 6.6.1 for the forces, phono3py 4.13 for three-phonon scattering and the Boltzmann equation, FourPhonon 1.3 for four-phonon scattering, and our own scripts for the sum over the three lowest branches, isotope scattering (by Tamura's formula), relaxations, force constants and T-matrix", "steps": ["The defect's spin and starting structure were taken from a separate search of ours in VASP, among several structures. By that search's energies in r²SCAN, set against HSE06's band edges, this is its stable charge for Fermi levels from 1.8 to 2.23 eV above the valence-band top, in a gap of 2.23 eV.", "It was relaxed in r²SCAN in supercells of 64 and 216 sites, and from r²SCAN's structure in HSE06 and in PBEsol in 64, each at that method's own lattice constants, in a uniform background charge. Since one k-point can distort a defect in the small supercell, r²SCAN relaxed it there with 4 symmetric ones, and the force that one alone then leaves was taken out of the other two methods' relaxations. Its distances and stretching constants are given for the large supercell in r²SCAN, and for the small one in the other two.", "In each of those, force constants were calculated for the guest and its first neighbours, and for any far-moved or spin-bearing atoms and their neighbours, by moves of ±0.02 Å, with symmetry used for equivalent atoms. HSE06 and PBEsol take the change from the small supercell to the large one from r²SCAN. Further out, to about 8 Å, the change in the force constants comes from the defect's strain and the pure crystal's third-order constants.", "Each phonon's rate of scattering is the T-matrix's, which holds to all orders for one defect in an endless crystal (after Mingo and others, 2010). It's averaged over the defect's orientations, multiplied by the concentration, and added to the phonon's other rates. A rate that is given for a frequency is a weighted mean over the phonons within about 12% of it, each scaled to it as the fourth power (or within about 20% and as the square, for the pure crystal's). So near a sharp resonance it can be far from the rate at that very frequency. Mass and bonds interfere, so their separate parts don't add up to the whole. A resonance here is a frequency at which one scattering channel's phase shift rises through an odd multiple of π/2, where that channel scatters as strongly as it can. It may be sharp or very broad, and is counted only if the shift goes on by at least 0.1π before it falls back. The shifts are found with the crystal's spectrum smoothed over about 0.2% of its highest frequency, so a resonance that needs a sharper feature of that spectrum, such as a flat band's edge, isn't counted. In 200 tests on coarser grids of frequencies and wavevectors, 96% gave the same result within 3%. In the others the lowest resonance moved by up to 60%, or was found on only one grid.", "The pure crystal was relaxed in each method, at 0 K and with no thermal expansion. HSE06's was relaxed in r²SCAN with the hybrid's change in the forces and stress added, as found in a supercell of 64 atoms.", "Its harmonic force constants come from moving each atom by ±0.02 Å, in r²SCAN in a supercell of 216 atoms. HSE06's and PBEsol's are those, plus the method's own difference from r²SCAN in 64 atoms. Each supercell has one k-point, away from Γ, and a cutoff of 420 eV. The dipoles' long-range part has VASP's Born charges in PBEsol, and the electronic permittivity in r²SCAN from our DFT code. It's multiplied by 1.02 in HSE06 and 0.92 in PBEsol, as fitted to their distant force constants.", "Its third- and fourth-order constants were fitted to the forces in small, randomly shaken supercells, in r²SCAN and in PBEsol. HSE06 has no fit of its own. It takes r²SCAN's, with the third order multiplied by 1.02, the ratio of the two methods' cubic forces in one shaken supercell.", "The conductivity is the lattice's alone, with three-phonon, four-phonon and natural isotope scattering, and is a mean over directions unless one is named. Relaxation times were summed over a mesh of 29,791 wavevectors, except in the three lowest branches, which our own script summed over 6,000 distinct ones that crowd towards Γ. There the three- and four-phonon rates are interpolated, with the three-phonon ones near Γ calculated on meshes two and four times as fine. For longer waves than were calculated, both are taken to fall as the square of the frequency. What the full solution of the Boltzmann equation adds to the relaxation times' result was taken from a mesh of 9,261 wavevectors, and the tunnelling between branches was added."], "known_error": "This method missed our pass mark against measurements at 300 K. For 11 impurities that give few free carriers, r²SCAN's added thermal resistivity is typically off by a factor of 1.6, either way, where the mark was 1.5. The worst three are off by 2.5 to 3, and the conductivity itself typically by 22%. Of 21 pairs of their samples that differ clearly, 15 are in the right order. A twelfth impurity gave no result. No interstitial is in that check. It's much worse for dopants that give free carriers. For five in Si, 3C-SiC and GaN, the measured added resistivity is typically four times r²SCAN's, and can be far more, probably because the carriers' own scattering is left out. So these values aren't those of a crystal with that many free carriers. The change in the force constants is cut off beyond the nearest atoms, in every method alike. Against r²SCAN's own forces for a frozen sound wave, on ten dopants, that put the bonds' part of the scattering off by about 10% in the middle of the acoustic band, and by a typical factor of 1.5 (2.7 at worst) at the lowest frequencies tested, either way. Against published calculations of 12 defects, r²SCAN's added resistivity is within 40% for nine. For three shallow dopants it's about two to four times smaller than theirs, which we haven't explained."}, "results": {"r²SCAN": {"mean_conductivity_at_300_K_without_free_carriers_W_per_m_K": {"pure": 477, "1e17 per cm³": 476, "1e18 per cm³": 471, "1e19 per cm³": 429, "1e20 per cm³": 303, "1e21 per cm³": 156}, "defects_per_cm3_that_lower_it_by": {"a tenth": 9.9e+18, "half": 2.6e+20}, "with_1e20_defects_per_cm3": {"fall_at_300_K_percent": 36, "added_thermal_resistivity_at_300_K_m_K_per_kW": 1.2, "conductivity_at_300_K_with_part_of_the_scattering_W_per_m_K": {"the change of the bonds alone, as if the guest had no mass": 303}, "other_conductivities_W_per_m_K": {"at 200 K": {"pure": 921, "with_defects": 508}, "at 400 K": {"pure": 317, "with_defects": 220}, "at 600 K": {"pure": 190, "with_defects": 145}, "with boundaries that limit free paths to 20 nm, at 300 K": {"pure": 37.9, "with_defects": 32.2}, "with boundaries that limit free paths to 100 nm, at 300 K": {"pure": 115, "with_defects": 77.9}, "with boundaries that limit free paths to 1000 nm, at 300 K": {"pure": 282, "with_defects": 159}}, "below_which_half_of_the_heat_is_carried_by_relaxation_times_at_300_K": {"frequency_THz": {"pure": 5.7}, "free_path_nm": {"pure": 470}}, "mean_scattering_rates_of_phonons_at_300_K_per_ns": {"2 THz": {"by_the_defects": 0.064, "by_their_bonds_alone": 0.064, "in_the_pure_crystal": 1.9}, "3 THz": {"by_the_defects": 0.36, "by_their_bonds_alone": 0.36, "in_the_pure_crystal": 9.2}, "4 THz": {"by_the_defects": 1.4, "by_their_bonds_alone": 1.4, "in_the_pure_crystal": 8.1}, "6 THz": {"by_the_defects": 25, "by_their_bonds_alone": 25, "in_the_pure_crystal": 25}, "8 THz": {"by_the_defects": 130, "by_their_bonds_alone": 130, "in_the_pure_crystal": 28}, "12 THz": {"by_the_defects": 45, "by_their_bonds_alone": 45, "in_the_pure_crystal": 100}}}, "lowest_resonance": "none up to 13 THz, below which over 90% of the pure crystal's heat is carried", "the_guest's_neighbours": [{"to": "4 Si", "distance_Å": 1.81, "stretching_constant_eV_per_Å2": 0.0}, {"to": "6 C", "distance_Å": 2.23, "stretching_constant_eV_per_Å2": 3.2}], "principal_stiffnesses_against_moving_that_atom_alone_eV_per_Å2": {"H": [7.2, 7.2, 7.2]}}, "HSE06": {"mean_conductivity_at_300_K_without_free_carriers_W_per_m_K": {"pure": 517, "1e17 per cm³": 516, "1e18 per cm³": 510, "1e19 per cm³": 465, "1e20 per cm³": 323, "1e21 per cm³": 162}, "defects_per_cm3_that_lower_it_by": {"a tenth": 9.9e+18, "half": 2.4e+20}, "with_1e20_defects_per_cm3": {"fall_at_300_K_percent": 38, "added_thermal_resistivity_at_300_K_m_K_per_kW": 1.2, "conductivity_at_300_K_with_part_of_the_scattering_W_per_m_K": {"the change of the bonds alone, as if the guest had no mass": 323}, "other_conductivities_W_per_m_K": {"at 200 K": {"pure": 986, "with_defects": 532}, "at 400 K": {"pure": 344, "with_defects": 235}, "at 600 K": {"pure": 207, "with_defects": 156}, "with boundaries that limit free paths to 20 nm, at 300 K": {"pure": 39.1, "with_defects": 33.3}, "with boundaries that limit free paths to 100 nm, at 300 K": {"pure": 121, "with_defects": 82.0}, "with boundaries that limit free paths to 1000 nm, at 300 K": {"pure": 305, "with_defects": 170}}, "below_which_half_of_the_heat_is_carried_by_relaxation_times_at_300_K": {"frequency_THz": {"pure": 5.8}, "free_path_nm": {"pure": 510}}, "mean_scattering_rates_of_phonons_at_300_K_per_ns": {"2 THz": {"by_the_defects": 0.064, "by_their_bonds_alone": 0.064, "in_the_pure_crystal": 1.9}, "3 THz": {"by_the_defects": 0.37, "by_their_bonds_alone": 0.36, "in_the_pure_crystal": 8.5}, "4 THz": {"by_the_defects": 1.5, "by_their_bonds_alone": 1.4, "in_the_pure_crystal": 7.4}, "6 THz": {"by_the_defects": 25, "by_their_bonds_alone": 24, "in_the_pure_crystal": 22}, "8 THz": {"by_the_defects": 130, "by_their_bonds_alone": 130, "in_the_pure_crystal": 28}, "12 THz": {"by_the_defects": 45, "by_their_bonds_alone": 44, "in_the_pure_crystal": 91}}}, "lowest_resonance": "none up to 13 THz, below which over 90% of the pure crystal's heat is carried", "the_guest's_neighbours": [{"to": "4 Si", "distance_Å": 1.81, "stretching_constant_eV_per_Å2": 0.1}, {"to": "6 C", "distance_Å": 2.22, "stretching_constant_eV_per_Å2": 3.3}], "principal_stiffnesses_against_moving_that_atom_alone_eV_per_Å2": {"H": [7.4, 7.4, 7.4]}}, "PBEsol": {"mean_conductivity_at_300_K_without_free_carriers_W_per_m_K": {"pure": 463, "1e17 per cm³": 462, "1e18 per cm³": 458, "1e19 per cm³": 426, "1e20 per cm³": 305, "1e21 per cm³": 151}, "defects_per_cm3_that_lower_it_by": {"a tenth": 1.3e+19, "half": 2.8e+20}, "with_1e20_defects_per_cm3": {"fall_at_300_K_percent": 34, "added_thermal_resistivity_at_300_K_m_K_per_kW": 1.1, "conductivity_at_300_K_with_part_of_the_scattering_W_per_m_K": {"the change of the bonds alone, as if the guest had no mass": 305}, "other_conductivities_W_per_m_K": {"at 200 K": {"pure": 892, "with_defects": 507}, "at 400 K": {"pure": 306, "with_defects": 220}, "at 600 K": {"pure": 182, "with_defects": 144}, "with boundaries that limit free paths to 20 nm, at 300 K": {"pure": 37.5, "with_defects": 32.4}, "with boundaries that limit free paths to 100 nm, at 300 K": {"pure": 113, "with_defects": 80.5}, "with boundaries that limit free paths to 1000 nm, at 300 K": {"pure": 279, "with_defects": 169}}, "below_which_half_of_the_heat_is_carried_by_relaxation_times_at_300_K": {"frequency_THz": {"pure": 5.5}, "free_path_nm": {"pure": 510}}, "mean_scattering_rates_of_phonons_at_300_K_per_ns": {"2 THz": {"by_the_defects": 0.077, "by_their_bonds_alone": 0.077, "in_the_pure_crystal": 2.6}, "3 THz": {"by_the_defects": 0.43, "by_their_bonds_alone": 0.43, "in_the_pure_crystal": 8.7}, "4 THz": {"by_the_defects": 1.6, "by_their_bonds_alone": 1.6, "in_the_pure_crystal": 7.2}, "6 THz": {"by_the_defects": 24, "by_their_bonds_alone": 24, "in_the_pure_crystal": 25}, "8 THz": {"by_the_defects": 100, "by_their_bonds_alone": 100, "in_the_pure_crystal": 32}, "12 THz": {"by_the_defects": 26, "by_their_bonds_alone": 25, "in_the_pure_crystal": 100}}}, "lowest_resonance": "none up to 13 THz, below which over 90% of the pure crystal's heat is carried", "the_guest's_neighbours": [{"to": "4 Si", "distance_Å": 1.82, "stretching_constant_eV_per_Å2": 0.5}, {"to": "6 C", "distance_Å": 2.23, "stretching_constant_eV_per_Å2": 2.8}], "principal_stiffnesses_against_moving_that_atom_alone_eV_per_Å2": {"H": [6.6, 6.6, 6.6]}}}, "agreement": "At 300 K, 1e20 of these defects per cm³ lower the mean conductivity by 36% in r²SCAN, 38% in HSE06 and 34% in PBEsol. So the methods agree closely on the added resistivity, whose largest value is 1.07 times the smallest. None of them has a resonance in the range that was searched.", "structure": {"host": {"cell_in_Å": {"r²SCAN": {"a": 4.354}, "HSE06": {"a": 4.344}, "PBEsol": {"a": 4.358}}, "sites_in_r²SCAN": [["Si", "4a", 0.0, 0.0, 0.0], ["C", "4c", 0.25, 0.25, 0.25]], "starting_structure": "a measured one from the Crystallography Open Database"}, "the_guest's_place_in_r²SCAN_as_fractions_of_the_cell": [0.25, 0.25, 0.75], "nearby_atoms_in_r²SCAN_in_Å_from_the_guest_with_x_along_a_and_y_in_the_plane_of_a_and_b": [["H", 0.0, 0.0, 0.0], ["Si", -1.05, -1.05, 1.05], ["Si", 1.05, 1.05, 1.05], ["Si", -1.05, 1.05, -1.05], ["Si", 1.05, -1.05, -1.05], ["C", 0.0, 0.0, 2.23], ["C", -2.23, 0.0, 0.0], ["C", 0.0, 2.23, 0.0], ["C", 0.0, -2.23, 0.0], ["C", 2.23, 0.0, 0.0], ["C", 0.0, 0.0, -2.23]]}, "notes": {"on all the methods": ["These values are for this defect alone, spread at random, with no clusters or precipitates. The higher concentrations may be far more than the crystal can dissolve.", "A charged defect comes with free carriers or with other defects that balance its charge, and their own scattering is left out, as is any heat that carriers conduct. For a shallow dopant, the free carriers can scatter more than the dopant does.", "The charge's pull on the ions is included only within the supercell. In 16 tests in r²SCAN, carrying it on to 11 Å by Coulomb's law typically raised the added resistivity by about 10% (from −4 to +21%), so it's probably a little low here, unless other charges screen that pull. The rates at the lowest frequencies typically rose by half, and at most nearly threefold, while some others fell. In 56 more tests it moved the lowest resonance by over 10% in about a tenth, and at most by a factor of two.", "Spin–orbit coupling is left out.", "In r²SCAN, the added resistivity at 1e20 per cm³ changes by 3.7% without the finest mesh of wavevectors, by relaxation times.", "The pure crystal's own force constants and scattering rates were calculated once beforehand, in 93 core-hours, which the runs below leave out.", "VASP prints its BRMIX warning once in a charged cell's first, rough run, since that starts from neutral atoms' density. That one is harmless."]}, "run_times": ["r²SCAN relaxation in VASP, 2 runs (65 to 217 atoms): 148 to 481 s each on 32 vCPUs (AMD EPYC).", "r²SCAN relaxation in VASP (65 atoms): 46 s on 16 vCPUs (AMD EPYC).", "r²SCAN force constants in VASP (65 atoms): 468 s on 16 vCPUs (AMD EPYC).", "the change in the force constants, and the supercell's stability, 4 runs: 1 to 2 s each on 4 vCPUs (AMD EPYC, Intel Xeon).", "r²SCAN force constants in VASP, 3 runs (217 atoms): 1,118 to 1,649 s each on 32 vCPUs (AMD EPYC).", "the T-matrix, and the Boltzmann equation in phono3py, 3 runs: 267 to 324 s each on 16 vCPUs (AMD EPYC, Intel Xeon).", "the scattering's phase shifts, for any resonances, 3 runs: 76 to 92 s each on 16 vCPUs (Intel Xeon).", "HSE06 relaxation in VASP (65 atoms): 253 s on 16 vCPUs (AMD EPYC).", "HSE06 force constants in VASP (65 atoms): 912 s on 16 vCPUs (AMD EPYC).", "PBEsol relaxation in VASP (65 atoms): 58 s on 16 vCPUs (AMD EPYC).", "PBEsol force constants in VASP (65 atoms): 164 s on 16 vCPUs (Intel Xeon)."]}